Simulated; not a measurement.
{"formula": "Zn2Ni3O8", "space_group": "C2/m", "property": "effective masses", "method": {"name": "r²SCAN+U without spin–orbit coupling or phonons, as the bare bands' conductivity masses, averaged over each edge's carriers at 300 K", "program": "The DFT code and BoltzTraP2 26.3.1", "known_error": "We have no test on the edges of a gap that may lie between d levels, whose masses depend strongly on the functional and the U."}, "notes": ["A carrier's mass is the harmonic mean over directions.", "The distance to the next band is the least at one k-point, among the states within 0.1 eV of the edge.", "Coordinates of k are in the reciprocal axes of the conventional cell.", "The remaining notes are on the crystal's structure and ground state.", "In a compound of low-spin Fe, Co or Ni without moments, the gap in r²SCAN+U can be too wide as well as too narrow."], "caution": "Some of these results are doubtful; see the notes after them.", "values": {"electron_mass_mₑ": 1.7, "electron_masses_by_direction_mₑ": {"at 28° from the normal to the ab plane": 1.2, "along b": 1.9, "at 28° from a": 2.2}, "electron_density_of_states_mass_mₑ": 2.9, "effective_density_of_conduction_states_at_300_K_per_cm3": 1.3e+20, "conduction_bottom_at": "near k = (0.46, 0, −0.39)", "distance_to_the_next_conduction_band_eV": 0.14, "hole_mass_mₑ": 3.0, "hole_masses_by_direction_mₑ": {"along b": 1.5, "normal to the bc plane": 3.3, "along c": 24}, "hole_density_of_states_mass_mₑ": 5.9, "effective_density_of_valence_states_at_300_K_per_cm3": 3.6e+20, "valence_top_at": "near k = (0.18, 0, −0.25)", "distance_to_the_next_valence_band_eV": 0.18}, "structure": {"cell": {"a": 9.675, "b": 5.577, "c": 4.802, "beta": 103.52}, "sites": [["Zn", "4i", 0.2908, 0, 0.8847], ["Ni", "2a", 0, 0, 0], ["Ni", "4h", 0, 0.2516, 0.5], ["O", "4i", 0.1011, 0, 0.3791], ["O", "4i", 0.392, 0, 0.5816], ["O", "8j", 0.1132, 0.2262, 0.8712]], "relaxed_in": "r²SCAN+U (U = 2.4 eV on Ni)", "starting_structure": "a calculated one from the Alexandria database"}, "ground_state": {"method": "r²SCAN+U", "program": "dft", "energy_above_hull_meV_per_atom": 81, "magnetic_order": "none"}, "notes_on_the_results": {"notes": ["The gap of these bands, 1.06 eV, is well under HSE06's with spin–orbit coupling, 2.33, but HSE06 can overstate the gaps of such compounds, so either may be the nearer.", "The remaining notes are on the crystal's structure and ground state.", "Learned potentials relaxed some other structures of this formula and put them higher, and DFT didn't calculate them, so one may still be lower."]}, "run_times": {"this_property": ["r²SCAN+U single point with band energies, 5 runs (13 atoms, 320 k-points): from 10 s (bands at 129 k-points) to 15 s (bands at 284 k-points) on 16 vCPUs (AMD EPYC), summing to 62 s.", "r²SCAN+U single point with band energies (13 atoms, 320 k-points, bands at 2 k-points): 14 s on 4 vCPUs (AMD EPYC).", "BoltzTraP2, band interpolation and Boltzmann transport (13 atoms, 5 bands, 635 irreducible k-points): 10 s on 4 vCPUs (AMD EPYC).", "Together these used 18 vCPU-minutes."]}}